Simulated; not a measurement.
{"formula": "Cd2As2O7", "space_group": "C2/m", "property": "Bader charges", "method": {"name": "r²SCAN, with Bader's analysis of the density", "program": "our DFT code", "known_error": "In our tests on over 100 crystals, our DFT code's and VASP's mean charges of an element differed by 0.01 e in the median, and by about 0.3 e at most, in perchlorates, where our DFT code's match a calculation with all the electrons."}, "notes": ["Sites are numbered by element in the order of the structure's list, and are given only where an element's atoms differ by 0.05 e or more.", "A Bader charge is not an oxidation state: in a salt it's usually smaller, and in an alloy it also counts how the atoms share the space.", "Our own script averages the atoms' charges, and gives any maximum of the density on a bond between two like atoms of a non-metal or metalloid to those atoms.", "The remaining notes are on the crystal's structure and ground state.", "A real form can lie above another if it is made at high pressure or temperature. DFT can also misrank two forms, as r²SCAN puts rutile above anatase, and hcp Co above bcc.", "The gap in r²SCAN is typically 20 to 30% too narrow, by our tests."], "caution": "The crystal's structure or ground state is in some doubt; see the notes after the results.", "structure": {"cell": {"a": 7, "b": 9.067, "c": 4.871, "beta": 101.73}, "sites": [["Cd", "4g", 0, 0.3039, 0], ["As", "4i", 0.227, 0, 0.41], ["O", "2c", 0, 0, 0.5], ["O", "4i", 0.3853, 0, 0.7168], ["O", "8j", 0.2355, 0.1544, 0.2236]], "relaxed_in": "r²SCAN", "starting_structure": "a measured one from the Crystallography Open Database"}, "values": {"mean_charges_e": {"Cd": 1.44, "As": 2.88, "O": -1.24}, "charges_of_unlike_sites_e": {"O1": -1.31, "O2": -1.23, "O3": -1.22}, "mean_basin_volumes_Å3": {"Cd": 15.1, "As": 7.5, "O": 15.2}}, "ground_state": {"method": "r²SCAN", "program": "our DFT code", "energy_above_hull_meV_per_atom": 7, "magnetic_order": "none"}, "notes_on_the_results": {"notes": ["The remaining notes are on the crystal's structure and ground state.", "The crystal lies 7 meV per atom above another structure of this formula, one built by analogy with a form of Cd₂V₂O₇, in space group P-1."]}, "run_times": {"this_property": ["Our DFT code, r²SCAN single point with Bader charges (11 atoms, 288 k-points): 17 s on 4 vCPUs (AMD EPYC)."]}}